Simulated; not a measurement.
{"formula": "FrCuCl4", "space_group": "C2/c", "property": "magnetic ground state among collinear orders", "method": {"name": "r²SCAN+rVV10", "program": "dft", "known_error": "On insulators without a U in our tests, it told rightly whether a magnet has a net moment or is an antiferromagnet in 124 of 135, missed measured ordered moments by 0.4 μB on average, and gave an order to 9 of 22 that really have none."}, "notes": ["The values leave out spin–orbit coupling.", "Nearly all the compounds of Fr from which the hull is built are copies of like elements' compounds, so a missing competing phase is likelier than usual.", "r²SCAN binds monovalent Cu in halides too weakly against divalent Cu and the metal, by 0.3 to 0.5 eV for each Cu atom in our tests against measurement. So it makes the real CuCl, CuBr and CuI unstable, and halides with less Cu too stable."], "caution": "Some of these results are doubtful; see the notes after them.", "structure": {"cell": {"a": 14.348, "b": 6.489, "c": 7.779, "beta": 106.31}, "sites": [["Fr", "4e", 0, 0.1793, 0.25], ["Cu", "4c", 0.25, 0.25, 0], ["Cl", "8f", 0.0978, 0.3265, 0.8965], ["Cl", "8f", 0.2124, 0.0238, 0.6285]], "relaxed_in": "r²SCAN+rVV10", "starting_structure": "a guess, made by putting other elements into another crystal's structure, with its cell estimated from like compounds, by learned potentials and a fit to DFT's volumes"}, "values": {"magnetic_order": "none", "kind_of_order_is_decided_in_this_method": true, "net_moment_μB_per_formula_unit": 0.0}, "ground_state": {"method": "r²SCAN+rVV10", "program": "dft", "energy_above_hull_meV_per_atom": 34}, "notes_on_the_results": {"notes": ["The crystal's relaxation moved far from the starting structure.", "No lower state came from starting with parallel or opposed spins.", "At its size, the gap in r²SCAN+rVV10 is typically 20 to 40% too narrow, by our tests, and can be under half the real one."]}}